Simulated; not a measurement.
{"formula": "VBO3", "space_group": "R-3c", "property": "band gap", "method": {"name": "HSE06, without phonons or spin–orbit coupling", "program": "dft", "known_error": "In our tests on seven magnetic oxides of Ti or V, HSE06's gap was 0.9 to 2.2 eV wider than the measured one."}, "notes": ["The least direct gap is taken within one spin.", "HSE06's band edges were sought on its k-mesh, at points where the ground state's bands lie at or near their edges, and where its own levels pointed to a narrower gap. So a place that symmetry doesn't fix is usually taken from those bands, and is only rough.", "Excitations within a partly filled d shell can absorb light far below this gap.", "Coordinates of k are in the reciprocal axes of the conventional cell.", "The remaining notes are on the crystal's structure and ground state.", "The measured crystal that matches it was made under high pressure, and may be only metastable at normal pressure.", "r²SCAN+U can choose the wrong magnetic order, or give one to a crystal that really has none."], "structure": {"cell": {"a": 4.628, "c": 14.55}, "sites": [["V", "6b", 0, 0, 0], ["B", "6a", 0, 0, 0.25], ["O", "18e", 0.2976, 0, 0.25]], "relaxed_in": "r²SCAN+U (U = 1 eV on V)", "starting_structure": "a measured one from the Crystallography Open Database"}, "values": {"band_gap_eV": 2.82, "gap_type": "indirect", "valence_top_at": "near k = (0, 0.28, 0.75)", "conduction_bottom_at": "Γ", "least_direct_gap_eV": 2.92, "least_direct_gap_at": "Γ", "sizes_of_the_largest_moments_within_atomic_spheres_μB": {"V": 1.6}}, "ground_state": {"method": "r²SCAN+U", "program": "dft", "energy_above_hull_meV_per_atom": 0, "band_gap_eV": 1.13, "magnetic_order": "ferromagnetic"}, "notes_on_the_results": {"notes": ["Both edges belong to the majority spin."]}, "run_times": {"this_property": ["HSE06 single point with band energies (10 atoms, 108 k-points, bands at 1 k-point, spin-polarised): 23 s on 16 vCPUs (AMD EPYC)."]}}